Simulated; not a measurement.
{"formula": "Mg2(SO3)(SO4)", "space_group": "P-1", "property": "spin–orbit splittings at the band edges", "method": {"name": "r²SCAN with spin–orbit coupling", "program": "dft", "known_error": "In our tests on 11 semiconductors with no atom heavier than tellurium, r²SCAN's split-off energies were typically 5% under the measured ones (in Carrier and Wei, arXiv:cond-mat/0403409), while its gaps are usually too narrow, and its spin splittings have had only one test against measurement (Sakano et al., arXiv:1205.3005)."}, "notes": ["The bands, and so the gap, were made self-consistent with spin–orbit coupling, with no atom moved.", "The crystal has an inversion, which with time reversal keeps every level twofold, so no band's spins are split.", "Coordinates of k are in the reciprocal axes of the conventional cell.", "The remaining notes are on the crystal's structure and ground state.", "The gap in r²SCAN is typically 20 to 30% too narrow, by our tests."], "structure": {"cell": {"a": 5.716, "b": 5.806, "c": 9.265, "alpha": 71.92, "beta": 75.38, "gamma": 85.49}, "sites": [["Mg", "2i", 0.0934, 0.225, 0.0274], ["Mg", "2i", 0.2569, 0.1414, 0.4999], ["S", "2i", 0.0055, 0.5496, 0.6894], ["S", "2i", 0.4729, 0.034, 0.8039], ["O", "2i", 0.036, 0.5242, 0.8509], ["O", "2i", 0.0678, 0.8051, 0.5897], ["O", "2i", 0.1693, 0.376, 0.6302], ["O", "2i", 0.2054, 0.9779, 0.902], ["O", "2i", 0.2446, 0.4818, 0.3096], ["O", "2i", 0.3783, 0.1673, 0.1156], ["O", "2i", 0.4742, 0.9777, 0.6498]], "relaxed_in": "r²SCAN", "starting_structure": "a calculated one from the Alexandria database"}, "values": {"r²SCAN_gap_without_the_coupling_eV": 5.57, "r²SCAN_gap_with_the_coupling_eV": 5.57, "valence_top_at": "near k = (−0.04, 0.52, 0.27)", "conduction_bottom_at": "Γ", "valence_spin_splitting_meV": 0, "valence_spin_splitting_coefficient_α_eV_Å": 0, "conduction_spin_splitting_meV": 0, "conduction_spin_splitting_coefficient_α_eV_Å": 0}, "ground_state": {"method": "r²SCAN", "program": "dft", "energy_above_hull_meV_per_atom": 104, "magnetic_order": "none"}, "notes_on_the_results": {"notes": ["Without the coupling, neither edge is a threefold level that lies clear of the other bands, so no split-off energy is given."]}, "run_times": {"this_property": ["r²SCAN+SOC single point with band energies (22 atoms, 40 k-points, with a search for the band edges over many further k-points): 20 s on 16 vCPUs (AMD EPYC)."]}}